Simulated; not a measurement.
{"series": "A molecule breaks one of a surface atom's bonds (the etchant: HX; the proton's relay: none; the surface: Si₀.₅Ge₀.₅(100)-(2×1), with one X on each dimer atom; the site: atom 54, (*Ge)(*Si)(*SiX)GeX; the bond: to *Ge (a back bond); the atom's end groups: X; the atom's bonds to the solid: 3)", "what_changes": "the halogen X", "about": "These values are gathered from the members' own records, and the series may have further members that aren't given here. A pair of members is compared in the methods that have both. The methods disagree on it if two put it in opposite orders, each by more than any stated margin, and it's otherwise too close to tell if one is within that margin. Signs are counted likewise. A percentage is null where the mean size is within the margin. Agreement between methods doesn't show that they're right.", "quantities": [{"quantity": "the barrier from the lowest earlier minimum on the surface to the saddle, in eV", "methods_and_checks": [{"for": ["F"], "about": "Plane-wave PAW DFT on slabs in VASP 6.6.1, with no zero-point terms. A learned potential proposed the structures, r²SCAN+rVV10 converged them, and any other method is a single point on those. Where 17 saddles from the same search were set against experiments, mostly for small molecules on silicon and metals, r²SCAN+rVV10's energy from the gas was off by 0.38 eV on average (70% of their mean size), and too low in 16. Against seven measured activation energies of eliminations from silanes, halodisilanes and germanes in the gas, r²SCAN+rVV10 with zero-point terms was off by 0.18 eV on average (8%), and missed our mark on the changes between like reactions (0.28 eV off, or about 100% of their mean size). On those molecules ωB97M-V (7%) and CCSD(T) (5%) met our marks. The highest step of one atom's removal didn't predict the measured activation energies of eight whole etches of Si and SiO₂, and missed our mark. Three of those, all by halogens or their atoms, had a stage for which no path to a stable product was found, and the other five were off by 0.8 eV on average (about 80%). These checks, and any counts of repeated searches, are from calculations in our DFT code, another code. The quickest 26 of 28 steps that were searched afresh in both codes had the same sort of outcome, though in one a search found only a part of the path. Their r²SCAN+rVV10 barriers and other energies differed by a mean 0.018 eV (under 2%), and by at most 0.05 eV but for two reaction energies (0.13 and 0.28 eV), whose searches probably found different products. The other 2 weren't compared. RPBE has no dispersion term, so can put a state that dispersion binds, as it does a large adsorbed molecule, far too high. The methods' agreement is therefore also counted without it. A value “on a cluster” is a hybrid's on the slab, corrected to the named method on a cluster that is cut from it, and so isn't independent of that hybrid's."}, {"for": ["Cl"], "about": "Plane-wave PAW DFT on slabs in VASP 6.6.1, with no zero-point terms. A learned potential proposed the structures, r²SCAN+rVV10 converged them, and any other method is a single point on those. Where 17 saddles from the same search were set against experiments, mostly for small molecules on silicon and metals, r²SCAN+rVV10's energy from the gas was off by 0.38 eV on average (70% of their mean size), and too low in 16. Against seven measured activation energies of eliminations from silanes, halodisilanes and germanes in the gas, r²SCAN+rVV10 with zero-point terms was off by 0.18 eV on average (8%), and missed our mark on the changes between like reactions (0.28 eV off, or about 100% of their mean size). On those molecules ωB97M-V (7%) and CCSD(T) (5%) met our marks. The highest step of one atom's removal didn't predict the measured activation energies of eight whole etches of Si and SiO₂, and missed our mark. Three of those, all by halogens or their atoms, had a stage for which no path to a stable product was found, and the other five were off by 0.8 eV on average (about 80%). These checks, and any counts of repeated searches, are from calculations in our DFT code, another code. The quickest 26 of 28 steps that were searched afresh in both codes had the same sort of outcome, though in one a search found only a part of the path. Their r²SCAN+rVV10 barriers and other energies differed by a mean 0.018 eV (under 2%), and by at most 0.05 eV but for two reaction energies (0.13 and 0.28 eV), whose searches probably found different products. The other 2 weren't compared. RPBE has no dispersion term, so can put a state that dispersion binds, as it does a large adsorbed molecule, far too high. The methods' agreement is therefore also counted without it."}], "members": [{"member": "F", "note": "Its own record lists a doubt.", "r²SCAN+rVV10": 1.73, "HSE06-D3(BJ)": 1.91, "rev-vdW-DF2": 1.67, "RPBE": 1.76, "ωB97M-V on a cluster": 1.96}, {"member": "Cl", "note": "Its own record lists a doubt. ", "r²SCAN+rVV10": 1.57, "HSE06-D3(BJ)": 1.65, "rev-vdW-DF2": 1.4, "RPBE": 2.09}], "agreement": {"margin": 0.03, "all methods but RPBE and ωB97M-V on a cluster": {"on_each_member's_sign": {"agree": 2, "disagree": 0}, "on_each_pair's_order": {"agree": 1, "disagree": 0}}, "all methods": {"on_each_member's_sign": {"agree": 2, "disagree": 0}, "on_each_pair's_order": {"agree": 0, "disagree": 1}}, "HSE06-D3(BJ) against r²SCAN+rVV10": {"on_each_member's_sign": {"agree": 2, "disagree": 0}, "on_each_pair's_order": {"agree": 1, "disagree": 0}, "mean_difference": 0.13, "mean_absolute_difference_as_percent_of_the_mean_size": 7.9, "mean_absolute_difference_in_changes_between_members_as_percent_of_their_mean_size": 62.5}, "rev-vdW-DF2 against r²SCAN+rVV10": {"on_each_member's_sign": {"agree": 2, "disagree": 0}, "on_each_pair's_order": {"agree": 1, "disagree": 0}, "mean_difference": -0.115, "mean_absolute_difference_as_percent_of_the_mean_size": 7.0, "mean_absolute_difference_in_changes_between_members_as_percent_of_their_mean_size": 68.8}, "RPBE against r²SCAN+rVV10": {"on_each_member's_sign": {"agree": 2, "disagree": 0}, "on_each_pair's_order": {"agree": 0, "disagree": 1}, "mean_difference": 0.275, "mean_absolute_difference_as_percent_of_the_mean_size": 16.7, "mean_absolute_difference_in_changes_between_members_as_percent_of_their_mean_size": 306.2}}}, {"quantity": "the largest rise on the whole way from the reactants to the products, any desorption included, in eV", "methods_and_checks": [{"for": ["F"], "about": "Plane-wave PAW DFT on slabs in VASP 6.6.1, with no zero-point terms. A learned potential proposed the structures, r²SCAN+rVV10 converged them, and any other method is a single point on those. Where 17 saddles from the same search were set against experiments, mostly for small molecules on silicon and metals, r²SCAN+rVV10's energy from the gas was off by 0.38 eV on average (70% of their mean size), and too low in 16. Against seven measured activation energies of eliminations from silanes, halodisilanes and germanes in the gas, r²SCAN+rVV10 with zero-point terms was off by 0.18 eV on average (8%), and missed our mark on the changes between like reactions (0.28 eV off, or about 100% of their mean size). On those molecules ωB97M-V (7%) and CCSD(T) (5%) met our marks. The highest step of one atom's removal didn't predict the measured activation energies of eight whole etches of Si and SiO₂, and missed our mark. Three of those, all by halogens or their atoms, had a stage for which no path to a stable product was found, and the other five were off by 0.8 eV on average (about 80%). These checks, and any counts of repeated searches, are from calculations in our DFT code, another code. The quickest 26 of 28 steps that were searched afresh in both codes had the same sort of outcome, though in one a search found only a part of the path. Their r²SCAN+rVV10 barriers and other energies differed by a mean 0.018 eV (under 2%), and by at most 0.05 eV but for two reaction energies (0.13 and 0.28 eV), whose searches probably found different products. The other 2 weren't compared. RPBE has no dispersion term, so can put a state that dispersion binds, as it does a large adsorbed molecule, far too high. The methods' agreement is therefore also counted without it. A value “on a cluster” is a hybrid's on the slab, corrected to the named method on a cluster that is cut from it, and so isn't independent of that hybrid's."}, {"for": ["Cl"], "about": "Plane-wave PAW DFT on slabs in VASP 6.6.1, with no zero-point terms. A learned potential proposed the structures, r²SCAN+rVV10 converged them, and any other method is a single point on those. Where 17 saddles from the same search were set against experiments, mostly for small molecules on silicon and metals, r²SCAN+rVV10's energy from the gas was off by 0.38 eV on average (70% of their mean size), and too low in 16. Against seven measured activation energies of eliminations from silanes, halodisilanes and germanes in the gas, r²SCAN+rVV10 with zero-point terms was off by 0.18 eV on average (8%), and missed our mark on the changes between like reactions (0.28 eV off, or about 100% of their mean size). On those molecules ωB97M-V (7%) and CCSD(T) (5%) met our marks. The highest step of one atom's removal didn't predict the measured activation energies of eight whole etches of Si and SiO₂, and missed our mark. Three of those, all by halogens or their atoms, had a stage for which no path to a stable product was found, and the other five were off by 0.8 eV on average (about 80%). These checks, and any counts of repeated searches, are from calculations in our DFT code, another code. The quickest 26 of 28 steps that were searched afresh in both codes had the same sort of outcome, though in one a search found only a part of the path. Their r²SCAN+rVV10 barriers and other energies differed by a mean 0.018 eV (under 2%), and by at most 0.05 eV but for two reaction energies (0.13 and 0.28 eV), whose searches probably found different products. The other 2 weren't compared. RPBE has no dispersion term, so can put a state that dispersion binds, as it does a large adsorbed molecule, far too high. The methods' agreement is therefore also counted without it."}], "members": [{"member": "F", "note": "Its own record lists a doubt.", "r²SCAN+rVV10": 1.73, "HSE06-D3(BJ)": 1.91, "rev-vdW-DF2": 1.67, "RPBE": 1.76, "ωB97M-V on a cluster": 1.96}, {"member": "Cl", "note": "Its own record lists a doubt. ", "r²SCAN+rVV10": 1.57, "HSE06-D3(BJ)": 1.65, "rev-vdW-DF2": 1.4, "RPBE": 2.16}], "agreement": {"margin": 0.03, "all methods but RPBE and ωB97M-V on a cluster": {"on_each_member's_sign": {"agree": 2, "disagree": 0}, "on_each_pair's_order": {"agree": 1, "disagree": 0}}, "all methods": {"on_each_member's_sign": {"agree": 2, "disagree": 0}, "on_each_pair's_order": {"agree": 0, "disagree": 1}}, "HSE06-D3(BJ) against r²SCAN+rVV10": {"on_each_member's_sign": {"agree": 2, "disagree": 0}, "on_each_pair's_order": {"agree": 1, "disagree": 0}, "mean_difference": 0.13, "mean_absolute_difference_as_percent_of_the_mean_size": 7.9, "mean_absolute_difference_in_changes_between_members_as_percent_of_their_mean_size": 62.5}, "rev-vdW-DF2 against r²SCAN+rVV10": {"on_each_member's_sign": {"agree": 2, "disagree": 0}, "on_each_pair's_order": {"agree": 1, "disagree": 0}, "mean_difference": -0.115, "mean_absolute_difference_as_percent_of_the_mean_size": 7.0, "mean_absolute_difference_in_changes_between_members_as_percent_of_their_mean_size": 68.8}, "RPBE against r²SCAN+rVV10": {"on_each_member's_sign": {"agree": 2, "disagree": 0}, "on_each_pair's_order": {"agree": 0, "disagree": 1}, "mean_difference": 0.31, "mean_absolute_difference_as_percent_of_the_mean_size": 18.8, "mean_absolute_difference_in_changes_between_members_as_percent_of_their_mean_size": 350.0}}}, {"quantity": "the saddle's energy from the gas, in eV", "methods_and_checks": [{"for": ["F"], "about": "Plane-wave PAW DFT on slabs in VASP 6.6.1, with no zero-point terms. A learned potential proposed the structures, r²SCAN+rVV10 converged them, and any other method is a single point on those. Where 17 saddles from the same search were set against experiments, mostly for small molecules on silicon and metals, r²SCAN+rVV10's energy from the gas was off by 0.38 eV on average (70% of their mean size), and too low in 16. Against seven measured activation energies of eliminations from silanes, halodisilanes and germanes in the gas, r²SCAN+rVV10 with zero-point terms was off by 0.18 eV on average (8%), and missed our mark on the changes between like reactions (0.28 eV off, or about 100% of their mean size). On those molecules ωB97M-V (7%) and CCSD(T) (5%) met our marks. The highest step of one atom's removal didn't predict the measured activation energies of eight whole etches of Si and SiO₂, and missed our mark. Three of those, all by halogens or their atoms, had a stage for which no path to a stable product was found, and the other five were off by 0.8 eV on average (about 80%). These checks, and any counts of repeated searches, are from calculations in our DFT code, another code. The quickest 26 of 28 steps that were searched afresh in both codes had the same sort of outcome, though in one a search found only a part of the path. Their r²SCAN+rVV10 barriers and other energies differed by a mean 0.018 eV (under 2%), and by at most 0.05 eV but for two reaction energies (0.13 and 0.28 eV), whose searches probably found different products. The other 2 weren't compared. RPBE has no dispersion term, so can put a state that dispersion binds, as it does a large adsorbed molecule, far too high. The methods' agreement is therefore also counted without it. A value “on a cluster” is a hybrid's on the slab, corrected to the named method on a cluster that is cut from it, and so isn't independent of that hybrid's."}, {"for": ["Cl"], "about": "Plane-wave PAW DFT on slabs in VASP 6.6.1, with no zero-point terms. A learned potential proposed the structures, r²SCAN+rVV10 converged them, and any other method is a single point on those. Where 17 saddles from the same search were set against experiments, mostly for small molecules on silicon and metals, r²SCAN+rVV10's energy from the gas was off by 0.38 eV on average (70% of their mean size), and too low in 16. Against seven measured activation energies of eliminations from silanes, halodisilanes and germanes in the gas, r²SCAN+rVV10 with zero-point terms was off by 0.18 eV on average (8%), and missed our mark on the changes between like reactions (0.28 eV off, or about 100% of their mean size). On those molecules ωB97M-V (7%) and CCSD(T) (5%) met our marks. The highest step of one atom's removal didn't predict the measured activation energies of eight whole etches of Si and SiO₂, and missed our mark. Three of those, all by halogens or their atoms, had a stage for which no path to a stable product was found, and the other five were off by 0.8 eV on average (about 80%). These checks, and any counts of repeated searches, are from calculations in our DFT code, another code. The quickest 26 of 28 steps that were searched afresh in both codes had the same sort of outcome, though in one a search found only a part of the path. Their r²SCAN+rVV10 barriers and other energies differed by a mean 0.018 eV (under 2%), and by at most 0.05 eV but for two reaction energies (0.13 and 0.28 eV), whose searches probably found different products. The other 2 weren't compared. RPBE has no dispersion term, so can put a state that dispersion binds, as it does a large adsorbed molecule, far too high. The methods' agreement is therefore also counted without it."}], "members": [{"member": "F", "note": "Its own record lists a doubt.", "r²SCAN+rVV10": 1.17, "HSE06-D3(BJ)": 1.45, "rev-vdW-DF2": 1.19, "RPBE": 1.63, "ωB97M-V on a cluster": 1.47}, {"member": "Cl", "note": "Its own record lists a doubt. ", "r²SCAN+rVV10": 1.4, "HSE06-D3(BJ)": 1.48, "rev-vdW-DF2": 1.25, "RPBE": 2.16}], "agreement": {"margin": 0.03, "all methods but RPBE and ωB97M-V on a cluster": {"on_each_member's_sign": {"agree": 2, "disagree": 0}, "on_each_pair's_order": {"agree": 0, "disagree": 0, "too_close_to_tell": 1}}, "all methods": {"on_each_member's_sign": {"agree": 2, "disagree": 0}, "on_each_pair's_order": {"agree": 0, "disagree": 0, "too_close_to_tell": 1}}, "HSE06-D3(BJ) against r²SCAN+rVV10": {"on_each_member's_sign": {"agree": 2, "disagree": 0}, "on_each_pair's_order": {"agree": 0, "disagree": 0, "too_close_to_tell": 1}, "mean_difference": 0.18, "mean_absolute_difference_as_percent_of_the_mean_size": 14.0, "mean_absolute_difference_in_changes_between_members_as_percent_of_their_mean_size": 87.0}, "rev-vdW-DF2 against r²SCAN+rVV10": {"on_each_member's_sign": {"agree": 2, "disagree": 0}, "on_each_pair's_order": {"agree": 1, "disagree": 0}, "mean_difference": -0.065, "mean_absolute_difference_as_percent_of_the_mean_size": 6.6, "mean_absolute_difference_in_changes_between_members_as_percent_of_their_mean_size": 73.9}, "RPBE against r²SCAN+rVV10": {"on_each_member's_sign": {"agree": 2, "disagree": 0}, "on_each_pair's_order": {"agree": 1, "disagree": 0}, "mean_difference": 0.61, "mean_absolute_difference_as_percent_of_the_mean_size": 47.5, "mean_absolute_difference_in_changes_between_members_as_percent_of_their_mean_size": 130.4}}}, {"quantity": "the adsorption energy, in eV", "methods_and_checks": [{"for": ["F"], "about": "Plane-wave PAW DFT on slabs in VASP 6.6.1, with no zero-point terms. A learned potential proposed the structures, r²SCAN+rVV10 converged them, and any other method is a single point on those. Where 17 saddles from the same search were set against experiments, mostly for small molecules on silicon and metals, r²SCAN+rVV10's energy from the gas was off by 0.38 eV on average (70% of their mean size), and too low in 16. Against seven measured activation energies of eliminations from silanes, halodisilanes and germanes in the gas, r²SCAN+rVV10 with zero-point terms was off by 0.18 eV on average (8%), and missed our mark on the changes between like reactions (0.28 eV off, or about 100% of their mean size). On those molecules ωB97M-V (7%) and CCSD(T) (5%) met our marks. The highest step of one atom's removal didn't predict the measured activation energies of eight whole etches of Si and SiO₂, and missed our mark. Three of those, all by halogens or their atoms, had a stage for which no path to a stable product was found, and the other five were off by 0.8 eV on average (about 80%). These checks, and any counts of repeated searches, are from calculations in our DFT code, another code. The quickest 26 of 28 steps that were searched afresh in both codes had the same sort of outcome, though in one a search found only a part of the path. Their r²SCAN+rVV10 barriers and other energies differed by a mean 0.018 eV (under 2%), and by at most 0.05 eV but for two reaction energies (0.13 and 0.28 eV), whose searches probably found different products. The other 2 weren't compared. RPBE has no dispersion term, so can put a state that dispersion binds, as it does a large adsorbed molecule, far too high. The methods' agreement is therefore also counted without it. A value “on a cluster” is a hybrid's on the slab, corrected to the named method on a cluster that is cut from it, and so isn't independent of that hybrid's."}, {"for": ["Cl"], "about": "Plane-wave PAW DFT on slabs in VASP 6.6.1, with no zero-point terms. A learned potential proposed the structures, r²SCAN+rVV10 converged them, and any other method is a single point on those. Where 17 saddles from the same search were set against experiments, mostly for small molecules on silicon and metals, r²SCAN+rVV10's energy from the gas was off by 0.38 eV on average (70% of their mean size), and too low in 16. Against seven measured activation energies of eliminations from silanes, halodisilanes and germanes in the gas, r²SCAN+rVV10 with zero-point terms was off by 0.18 eV on average (8%), and missed our mark on the changes between like reactions (0.28 eV off, or about 100% of their mean size). On those molecules ωB97M-V (7%) and CCSD(T) (5%) met our marks. The highest step of one atom's removal didn't predict the measured activation energies of eight whole etches of Si and SiO₂, and missed our mark. Three of those, all by halogens or their atoms, had a stage for which no path to a stable product was found, and the other five were off by 0.8 eV on average (about 80%). These checks, and any counts of repeated searches, are from calculations in our DFT code, another code. The quickest 26 of 28 steps that were searched afresh in both codes had the same sort of outcome, though in one a search found only a part of the path. Their r²SCAN+rVV10 barriers and other energies differed by a mean 0.018 eV (under 2%), and by at most 0.05 eV but for two reaction energies (0.13 and 0.28 eV), whose searches probably found different products. The other 2 weren't compared. RPBE has no dispersion term, so can put a state that dispersion binds, as it does a large adsorbed molecule, far too high. The methods' agreement is therefore also counted without it."}], "members": [{"member": "F", "note": "Its own record lists a doubt.", "r²SCAN+rVV10": -0.56, "HSE06-D3(BJ)": -0.46, "rev-vdW-DF2": -0.48, "RPBE": -0.13, "ωB97M-V on a cluster": -0.49}, {"member": "Cl", "note": "Its own record lists a doubt.", "r²SCAN+rVV10": -0.17, "HSE06-D3(BJ)": -0.17, "rev-vdW-DF2": -0.15, "RPBE": 0.07}], "agreement": {"margin": 0.03, "all methods but RPBE and ωB97M-V on a cluster": {"on_each_member's_sign": {"agree": 2, "disagree": 0}, "on_each_pair's_order": {"agree": 1, "disagree": 0}}, "all methods": {"on_each_member's_sign": {"agree": 1, "disagree": 1}, "on_each_pair's_order": {"agree": 1, "disagree": 0}}, "HSE06-D3(BJ) against r²SCAN+rVV10": {"on_each_member's_sign": {"agree": 2, "disagree": 0}, "on_each_pair's_order": {"agree": 1, "disagree": 0}, "mean_difference": 0.05, "mean_absolute_difference_as_percent_of_the_mean_size": 13.7, "mean_absolute_difference_in_changes_between_members_as_percent_of_their_mean_size": 25.6}, "rev-vdW-DF2 against r²SCAN+rVV10": {"on_each_member's_sign": {"agree": 2, "disagree": 0}, "on_each_pair's_order": {"agree": 1, "disagree": 0}, "mean_difference": 0.05, "mean_absolute_difference_as_percent_of_the_mean_size": 13.7, "mean_absolute_difference_in_changes_between_members_as_percent_of_their_mean_size": 15.4}, "RPBE against r²SCAN+rVV10": {"on_each_member's_sign": {"agree": 1, "disagree": 1}, "on_each_pair's_order": {"agree": 1, "disagree": 0}, "mean_difference": 0.335, "mean_absolute_difference_as_percent_of_the_mean_size": 91.8, "mean_absolute_difference_in_changes_between_members_as_percent_of_their_mean_size": 48.7}}}, {"quantity": "the reaction energy, in eV", "methods_and_checks": [{"for": ["F"], "about": "Plane-wave PAW DFT on slabs in VASP 6.6.1, with no zero-point terms. A learned potential proposed the structures, r²SCAN+rVV10 converged them, and any other method is a single point on those. Where 17 saddles from the same search were set against experiments, mostly for small molecules on silicon and metals, r²SCAN+rVV10's energy from the gas was off by 0.38 eV on average (70% of their mean size), and too low in 16. Against seven measured activation energies of eliminations from silanes, halodisilanes and germanes in the gas, r²SCAN+rVV10 with zero-point terms was off by 0.18 eV on average (8%), and missed our mark on the changes between like reactions (0.28 eV off, or about 100% of their mean size). On those molecules ωB97M-V (7%) and CCSD(T) (5%) met our marks. The highest step of one atom's removal didn't predict the measured activation energies of eight whole etches of Si and SiO₂, and missed our mark. Three of those, all by halogens or their atoms, had a stage for which no path to a stable product was found, and the other five were off by 0.8 eV on average (about 80%). These checks, and any counts of repeated searches, are from calculations in our DFT code, another code. The quickest 26 of 28 steps that were searched afresh in both codes had the same sort of outcome, though in one a search found only a part of the path. Their r²SCAN+rVV10 barriers and other energies differed by a mean 0.018 eV (under 2%), and by at most 0.05 eV but for two reaction energies (0.13 and 0.28 eV), whose searches probably found different products. The other 2 weren't compared. RPBE has no dispersion term, so can put a state that dispersion binds, as it does a large adsorbed molecule, far too high. The methods' agreement is therefore also counted without it. A value “on a cluster” is a hybrid's on the slab, corrected to the named method on a cluster that is cut from it, and so isn't independent of that hybrid's."}, {"for": ["Cl"], "about": "Plane-wave PAW DFT on slabs in VASP 6.6.1, with no zero-point terms. A learned potential proposed the structures, r²SCAN+rVV10 converged them, and any other method is a single point on those. Where 17 saddles from the same search were set against experiments, mostly for small molecules on silicon and metals, r²SCAN+rVV10's energy from the gas was off by 0.38 eV on average (70% of their mean size), and too low in 16. Against seven measured activation energies of eliminations from silanes, halodisilanes and germanes in the gas, r²SCAN+rVV10 with zero-point terms was off by 0.18 eV on average (8%), and missed our mark on the changes between like reactions (0.28 eV off, or about 100% of their mean size). On those molecules ωB97M-V (7%) and CCSD(T) (5%) met our marks. The highest step of one atom's removal didn't predict the measured activation energies of eight whole etches of Si and SiO₂, and missed our mark. Three of those, all by halogens or their atoms, had a stage for which no path to a stable product was found, and the other five were off by 0.8 eV on average (about 80%). These checks, and any counts of repeated searches, are from calculations in our DFT code, another code. The quickest 26 of 28 steps that were searched afresh in both codes had the same sort of outcome, though in one a search found only a part of the path. Their r²SCAN+rVV10 barriers and other energies differed by a mean 0.018 eV (under 2%), and by at most 0.05 eV but for two reaction energies (0.13 and 0.28 eV), whose searches probably found different products. The other 2 weren't compared. RPBE has no dispersion term, so can put a state that dispersion binds, as it does a large adsorbed molecule, far too high. The methods' agreement is therefore also counted without it."}], "members": [{"member": "F", "note": "Its own record lists a doubt.", "r²SCAN+rVV10": 0.19, "HSE06-D3(BJ)": 0.44, "rev-vdW-DF2": 0.31, "RPBE": 0.7, "ωB97M-V on a cluster": 0.31}, {"member": "Cl", "note": "Its own record lists a doubt.", "r²SCAN+rVV10": 0.55, "HSE06-D3(BJ)": 0.64, "rev-vdW-DF2": 0.54, "RPBE": 1.34}], "agreement": {"margin": 0.03, "all methods but RPBE and ωB97M-V on a cluster": {"on_each_member's_sign": {"agree": 2, "disagree": 0}, "on_each_pair's_order": {"agree": 1, "disagree": 0}}, "all methods": {"on_each_member's_sign": {"agree": 2, "disagree": 0}, "on_each_pair's_order": {"agree": 1, "disagree": 0}}, "HSE06-D3(BJ) against r²SCAN+rVV10": {"on_each_member's_sign": {"agree": 2, "disagree": 0}, "on_each_pair's_order": {"agree": 1, "disagree": 0}, "mean_difference": 0.17, "mean_absolute_difference_as_percent_of_the_mean_size": 45.9, "mean_absolute_difference_in_changes_between_members_as_percent_of_their_mean_size": 44.4}, "rev-vdW-DF2 against r²SCAN+rVV10": {"on_each_member's_sign": {"agree": 2, "disagree": 0}, "on_each_pair's_order": {"agree": 1, "disagree": 0}, "mean_difference": 0.055, "mean_absolute_difference_as_percent_of_the_mean_size": 17.6, "mean_absolute_difference_in_changes_between_members_as_percent_of_their_mean_size": 36.1}, "RPBE against r²SCAN+rVV10": {"on_each_member's_sign": {"agree": 2, "disagree": 0}, "on_each_pair's_order": {"agree": 1, "disagree": 0}, "mean_difference": 0.65, "mean_absolute_difference_as_percent_of_the_mean_size": 175.7, "mean_absolute_difference_in_changes_between_members_as_percent_of_their_mean_size": 77.8}}}]}